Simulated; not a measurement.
{"formula": "In3GaN4", "space_group": "Cm", "property": "core-level binding energy in X-ray photoemission", "of": {"line": "Ga 2p3/2"}, "method": {"name": "HSE06 without the valence electrons' spin–orbit coupling, with a core electron taken out of one atom in a supercell of 64 atoms, and the valence electrons relaxed (ΔSCF)", "program": "dft", "known_error": "In our tests without moments, this calculation in HSE06 put 15 measured lines of elements past Ti too low by 0.4 to 2.8 eV, so only differences between one element's crystals should be set against measurements."}, "notes": ["The hole leaves the supercell charged. The DFT code adds 0.25 eV for its periodic images, with the electrons' permittivity of 8.1 to 8.3 that it gives in r²SCAN.", "Counted from the valence band's top, an energy tells as much of that top as of the atom's charge, and a spectrum that is counted from the Fermi level would lie higher.", "The energies are the calculation's own, with no measured line to set their scale. In the supercell, the DFT code's search for a lower state of the electrons was off. Satellites, vibrations and surfaces are left out."], "caution": "The crystal's structure or ground state is in some doubt; see the notes after the results.", "values": {"binding_energy_from_the_valence_band_top_eV": 1112.59, "counted_from": "the valence band's top"}, "structure": {"cell": {"a": 12.681, "b": 3.449, "c": 5.992, "beta": 117.93}, "sites": [["In", "2a", 0, 0, 0], ["In", "2a", 0.2441, 0, 0.9068], ["In", "2a", 0.4888, 0, 0.4893], ["Ga", "2a", 0.7457, 0, 0.4176], ["N", "2a", 0.1947, 0, 0.2137], ["N", "2a", 0.4337, 0, 0.0975], ["N", "2a", 0.6827, 0, 0.6624], ["N", "2a", 0.9213, 0, 0.5933]], "relaxed_in": "r²SCAN", "starting_structure": "an ordered model of a disordered alloy, made by putting other elements into a structure from the Materials Project or the Crystallography Open Database and relaxing it with the learned potential PET-OMat"}, "ground_state": {"method": "r²SCAN", "program": "dft", "energy_above_hull_meV_per_atom": 47, "magnetic_order": "none"}, "notes_on_the_results": {"notes": ["The same calculation in plain r²SCAN gives 1118.49 eV. Part of that difference is the core's own, and alike in all of the element's crystals.", "The remaining notes are on the crystal's structure and ground state.", "Another structure of this formula, one from the Materials Project in space group P6_3mc, lies 26 meV per atom below the crystal.", "In r²SCAN, a gap as narrow as this crystal's is often half the real one, or less."]}, "run_times": {"this_property": ["HSE06 single point (8 atoms, 64 k-points): 14 s on 16 vCPUs (AMD EPYC).", "r²SCAN DFPT permittivity and Born charges with their ground state (8 atoms, 288 k-points, further k-points of its own for the field's response): 37 s on 16 vCPUs (AMD EPYC).", "pydefect, image-charge correction: 3 s on 4 vCPUs (AMD EPYC).", "HSE06 ΔSCF core-level binding energy from a ground state and a spin-polarised core-hole run (64 atoms, 8 k-points): 28 min on 32 vCPUs (AMD EPYC).", "r²SCAN single point (8 atoms, 64 k-points): 5 s on 4 vCPUs (AMD EPYC).", "r²SCAN ΔSCF core-level binding energy from a ground state and a spin-polarised core-hole run (64 atoms, 8 k-points): 78 s on 16 vCPUs (AMD EPYC).", "Together these used 16 vCPU-hours."]}}